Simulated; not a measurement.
{"formula": "SmCrO3", "space_group": "Pnma", "property": "sound speeds, the Debye temperature, and rough estimates of the thermal conductivity", "method": {"name": "Christoffel's equation for sound, starting from the crystal as relaxed in r²SCAN+U (U = 1 eV on Cr)", "program": "dft", "run_in": "r²SCAN+U", "by_quantity": ["Debye temperature, longitudinal speed of sound, transverse speed of sound: r²SCAN+U, from the elastic constants"], "in_general": "The elastic constants, from strained cells in the ground state's own method, give the speeds and the Debye temperature. Cahill's model gives the conductivity of a glass, and Slack's formula a rough one for the crystal, with no scattering calculated and the anharmonicity guessed from Poisson's ratio. In our test on 51 measured crystals, with r²SCAN's elastic constants, Slack's was typically off by a factor of 2.6, either way. The ground state's own program gives the stresses. Our own scripts fit the elastic constants to them, and apply the published formulas.", "caveats": ["Our PAW files hold the 4f electrons of Sm in the core, as those of a trivalent ion, so its 4f moments and levels are left out unless a method treats that shell by name."]}, "structure": {"cell": {"a": 5.534, "b": 7.648, "c": 5.35}, "sites": [["Sm", "4c", 0.0565, 0.25, 0.4862], ["Cr", "4a", 0, 0, 0], ["O", "4c", 0.475, 0.25, 0.5904], ["O", "8d", 0.205, 0.5475, 0.7027]], "relaxed_in": "r²SCAN+U (U = 1 eV on Cr)", "starting_structure": "a calculated one from the Materials Project"}, "values": {"longitudinal_sound_speed_of_a_polycrystal_in_km/s": 6.77, "shear_sound_speed_of_a_polycrystal_in_km/s": 3.72, "Debye_mean_of_the_sound_speeds_in_km/s": 4.14, "highest_sound_speed_in_any_direction_in_km/s": 7.03, "lowest_sound_speed_in_any_direction_in_km/s": 3.07, "acoustic_impedance_of_a_polycrystal_in_MRayl": 49.7, "Debye_temperature_from_the_elastic_constants_in_K": 548, "least_lattice_thermal_conductivity_at_300_K_by_Cahill's_model_in_W/(m_K)": 1.27, "lattice_thermal_conductivity_at_300_K_by_Slack's_formula_in_W/(m_K)": 9.4}, "notes_on_the_results": {"notes": ["Sound, from the elastic constants by the DFT code's r²SCAN+U: in a polycrystal 6.77 km/s lengthwise and 3.72 in shear, from a bulk modulus of 201 GPa, a shear modulus of 102 GPa and a density of 7.34 g/cm³. Its acoustic impedance is 49.7 MRayl.", "The three waves' speeds in km/s are 6.28, 4.03 and 4.00 along a; 7.03, 4.00 and 3.64 along b; 6.63, 4.03 and 3.64 along c. Over all directions they range from 3.07 to 7.03.", "Debye temperature: 548 K, from a mean speed of 4.14 km/s, which is over the single crystal's directions and weights the slowest waves most.", "Cahill's model gives 1.27 W/(m K) at 300 K for the conductivity that its lattice would have as a glass, which is roughly the least that it could have.", "Slack's formula gives 9.4 W/(m K) at 300 K, for 20 atoms in the primitive cell and a Grüneisen parameter of 1.67, which is only guessed from Poisson's ratio, 0.28. No scattering of phonons was calculated."]}, "run_times": {"this_calculation": ["r²SCAN+U relaxation in a fixed cell for the elastic constants, 7 runs (20 atoms, 90 k-points, spin-polarised): from 23 s to 2.2 min (both of those: 4 steps) on 16 vCPUs, summing to 6.6 min."]}}